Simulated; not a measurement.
{"formula": "Pb5SnSe6", "space_group": "C2/m", "property": "relaxed structure and formation energy", "method": {"name": "r²SCAN+rVV10", "program": "dft"}, "notes": ["A learned potential took the relaxation's first steps, and DFT finished it. No distortion of lower symmetry was looked for, except any that an order of spins or orbitals brings, so the crystal may be unstable against one.", "The values with spin–orbit coupling rest on a further run, with no atom moved. All the others leave it out. In our tests on four compounds of Pb, formation energies lay 0.12 eV per atom below measured enthalpies on average without the coupling, and 0.03 below with it.", "The hull is built from a list of measured and predicted phases of these elements, in the same method. Most of those were relaxed by a learned potential and then loosely by DFT, which in a few left the potential's cell as it was.", "Without spin–orbit coupling, which lowers free atoms of Tl, Pb, Bi and Po, the cohesive energy is too high.", "A label such as Pb1 counts that element's sites, in the structure's order.", "The formation energy is relative to fcc Pb, grey Sn and trigonal Se.", "Our list of phases has no other structure of this formula, so none was compared.", "Its two gaps alone don't show whether spin–orbit coupling has inverted the bands.", "Without spin–orbit coupling, the gap in r²SCAN+rVV10 of a compound of Pb, Bi or Po can be far wider than the real one, as it is in PbTe and Bi₂Te₃.", "With spin–orbit coupling a gap in r²SCAN+rVV10 is usually too narrow, unless the bands are inverted, so it needn't be nearer the real one than the gap without."], "caution": "Some of these results are doubtful; see the notes after them.", "values": {"formation_energy_eV_per_atom": -0.628, "energy_above_hull_meV_per_atom": 10, "cohesive_energy_eV_per_atom": 3.56, "band_gap_eV": 0.29, "gap_is_direct": true, "least_direct_gap_eV": 0.29, "density_g_per_cm3": 7.88, "volume_Å3_per_atom": 28.61, "magnetic_order": "none", "formation_energy_with_spin_orbit_eV_per_atom": -0.541, "band_gap_with_spin_orbit_eV": 0.1, "least_direct_gap_with_spin_orbit_eV": 0.1, "dimensions_of_bonding": 3, "is_polar": false, "nearest_neighbours_Å": {"Sn–Se": 3.02, "Pb–Se": 3.06}, "neighbours": {"Pb1": "6 Se (4 at 3.06 and 2 at 3.09 Å) [PbSe₆ octahedron]", "Pb2": "6 Se (4 at 3.06 and 2 at 3.09 Å) [PbSe₆ octahedron]", "Pb3": "6 Se at 3.06 Å [PbSe₆ octahedron]", "Sn": "6 Se at 3.02 Å [SnSe₆ octahedron]", "Se1": "1 Sn at 3.02 Å and 5 Pb (4 at 3.06 and 1 at 3.09 Å)", "Se2": "1 Sn at 3.02 Å and 5 Pb (4 at 3.06 and 1 at 3.09 Å)"}, "lowest_mixture_of_other_formulas": [{"formula": "PbSe", "space_group": "Fm-3m", "share_of_atoms": 0.833, "formation_energy_eV_per_atom": -0.669, "structure_is_from": "the Materials Project"}, {"formula": "SnSe", "space_group": "Pnma", "share_of_atoms": 0.167, "formation_energy_eV_per_atom": -0.478, "structure_is_from": "the Materials Project"}], "energy_above_that_mixture_meV_per_atom": 10}, "structure": {"cell": {"a": 7.492, "b": 12.977, "c": 7.49, "beta": 109.47}, "sites": [["Pb", "2a", 0, 0, 0], ["Pb", "4g", 0, 0.3321, 0], ["Pb", "4h", 0, 0.1663, 0.5], ["Sn", "2d", 0, 0.5, 0.5], ["Se", "4i", 0.2545, 0, 0.7486], ["Se", "8j", 0.2464, 0.3357, 0.7467]], "relaxed_in": "r²SCAN+rVV10", "before_relaxation": {"source": "a calculated one from the Alexandria database", "space_group": "C2/m", "cell": {"a": 7.571, "b": 13.116, "c": 7.573, "beta": 109.47}, "sites": [["Pb", "2a", 0, 0, 0], ["Pb", "4g", 0, 0.3324, 0], ["Pb", "4h", 0, 0.1665, 0.5], ["Sn", "2d", 0, 0.5, 0.5], ["Se", "4i", 0.2543, 0, 0.7484], ["Se", "8j", 0.2465, 0.3357, 0.7467]]}}, "notes_on_the_results": {"notes": ["With a gap as narrow as this crystal's, r²SCAN+rVV10 can put the wrong valley lowest, as it does in Ge.", "Through their 6 Se, Pb1 and Pb2 each share edges with 10 Pb and 2 Sn, and corners with 4 Pb (Pb–Se–Pb 178 to 179°) and 2 Sn. Through its 6 Se, Pb3 shares edges with 9 Pb and 3 Sn, and corners with 6 Pb (Pb–Se–Pb 178 to 179°). Through its 6 Se, Sn shares edges with 12 Pb, and corners with 6 Pb.", "The relaxed crystal is itself among the listed phases, one from Alexandria.", "No moments survive from a start with parallel spins.", "The band gap is direct, at the zone-boundary point k = (0, 1, 0). The conduction bands are as low at Γ, to within 0.01 eV. Here k is in the reciprocal axes of the conventional cell."], "on_the_method": {"known_error": "On compounds with a large volume per atom in our tests, it missed measured formation enthalpies by 0.06 eV per atom and volumes by 1.7% on average. Its competing phases and elements may have used any of our builds. Put on one zero, their energies agreed within 0.13 meV per atom in nine of ten, but about one magnetic run in fifty ended in another state."}}, "run_times": {"relaxation_and_ground_state": ["The learned potential PET-MAD, first guess at the structure, which DFT may not use (12 atoms): 14 s on 4 vCPUs (AMD EPYC).", "r²SCAN+rVV10 single point, 4 runs (12 atoms): from 11 s (36 k-points, light settings) to 19 s (36 k-points, spin-polarised, light settings) on 4 vCPUs (Intel Xeon), summing to 61 s.", "r²SCAN+rVV10 single point (12 atoms, 5×5×5 k-mesh): 13 s on 16 vCPUs (Intel Xeon).", "r²SCAN+rVV10 relaxation (12 atoms, 63 k-points, 6 steps): 9 s on 16 vCPUs (AMD EPYC).", "r²SCAN+rVV10 single point with band energies, 2 runs (12 atoms, 80 k-points): 12 s (bands at 45 k-points) and 27 s (bands at 136 k-points) on 16 vCPUs (Intel Xeon).", "r²SCAN+rVV10+SOC single point with band energies, 2 runs (12 atoms, 36 k-points): 18 s (bands at 8 k-points) and 28 s (with a search for the band edges over many further k-points) on 16 vCPUs (Intel Xeon).", "Together these used 34 vCPU-minutes."]}}